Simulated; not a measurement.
{"material": "Ni₅Ga₃ on SiGe(110)", "family": "metallic compounds on silicon and germanium", "design": {"semiconductor": "SiGe", "face": "(110)", "contact": "Ni5Ga3"}, "name": "Ni₅Ga₃ on SiGe(110)", "semiconductor": "SiGe", "semiconductor_face": "(110)", "contact": "Ni5Ga3", "contact_structure": "relaxed from COD 1523251", "contact_space_group": "Cmmm", "spin": "none, so any magnetic order is left out", "terminating_element": null, "segregated_element": null, "method": "Periodic cells of alternating semiconductor and contact, each with two interfaces and its own orientation of the contact, which takes the strain. The learned potential PET-MAD chose each cell's endings and arrangement. Our DFT code then relaxed all but the semiconductor's middle in r²SCAN (PAW, 480 eV). A barrier joins r²SCAN's Fermi level to the bulk's HSE06 band edges through the electrostatic potential in that middle, with spin–orbit coupling in the valence edge. It and the interface energy are means of the cell's two interfaces. The interface energy is against the bulk semiconductor and the strained contact, whose strain energy is the learned potential's, at the chemical potentials given, which are in the middle of any range that is left free, and against the pure element for any added atoms. That with no reservoir has each cell at the potentials that favour it least, of those that the two crystals allow. A relaxation has settled once its forces are under 0.12 eV/Å and the next step promises under 0.03 eV, or once they are under 0.35 eV/Å and two steps have gained under 0.03 eV.", "check_against_measurements": {"summary": "This method failed its comparison with measurements on such contacts. Against published barriers of 12 compound contacts on Si and Ge, half of them sputtered nitrides and most with one reading, it was 0.30 eV off (root mean square). The difference between two contacts was 0.36 eV off, which is worse than the 0.26 eV of predicting none, and had the right sign in only 7 of 18 pairs that differ by 0.2 eV or more. Three of the nitrides, including the worst miss, had an amorphous layer at the interface, which the calculation lacks, but it fails without them too. SiGe and interface energies are unchecked. So these values are this method's, and aren't known to be a real contact's.", "properties": {}}, "notes": ["every interface is clean and at 0 K; the search lets the outer 3 to 4 Å of each crystal mix, which for a reactive metal can take up most or all of the contact, as that may be only 11 Å thick", "the search is short and can miss the lowest arrangement, and the barriers have no image lowering or band bending", "the k-mesh is shifted to leave out the zone's centre, so states at a band's very edge aren't sampled; a negative barrier means that the Fermi level lies in the band, and its size is rough", "VASP supplied the band edges' small steps from the k-mesh to the true extrema, and the spin–orbit shift", "SiGe is an ordered crystal, which stands for the alloy with equal parts"], "caution": "Some of these results are doubtful; see the notes after them.", "electron_barrier_eV": 0.54, "hole_barrier_eV": 0.5, "hse06_band_gap_eV": 1.03, "interface_energy_J_per_m2": 0.53, "interface_energy_with_no_reservoir_J_per_m2": 0.86, "values_are": "means over the cells", "cells_without_a_result": 0, "barrier_standard_error_eV": 0.14, "barrier_standard_error_is": "from the 0.14 eV by which such a contact's cells usually scatter", "chemical_potentials_against_the_elements_eV": {"Si": 0.01, "Ge": 0.01, "Ni": -0.28, "Ga": -0.48}, "cells": [{"contact_face": "(100)", "contact_strains_percent": [5.4, -0.1], "area_angstrom2": 87.0, "formula": "Ga36Ge51Ni72Si54", "electron_barrier_eV": 0.54, "hole_barrier_eV": 0.5, "interface_energy_J_per_m2": 0.53, "k_mesh": [4, 2, 1], "largest_force_eV_per_angstrom": 0.05, "relaxation_settled": true, "thickest_mixed_layer_angstrom": 1.9, "contact_atoms": 108, "contact_atoms_over_3.6_angstrom_from_the_semiconductors": 60, "structure_from_the_learned_potential": {"lattice_angstrom": [[7.841, 0.0, 0.0], [0.0, 11.089, 0.0], [-3.841, 0.108, 39.438]], "species": ["Ni", "Ni", "Ni", "Ni", "Ga", "Ga", "Ga", "Ga", "Ni", "Ga", "Ga", "Ni", "Ga", "Ga", "Ga", "Ni", "Ni", "Ni", "Ni", "Ni", "Ni", "Ni", "Ni", "Ni", "Si", "Si", "Ni", "Ge", "Ge", "Si", "Si", "Ge", "Ge", "Ni", "Ni", "Si", "Ge", "Si", "Ge", "Ge", "Ge", "Si", "Si", "Si", "Si", "Ge", "Ge", "Si", "Si", "Ge", "Ge", "Si", "Si", "Si", "Si", "Ge", "Ge", "Ge", "Ge", "Si", "Si", "Si", "Si", "Ge", "Ge", "Ge", "Ge", "Si", "Si", "Si", "Si", "Ge", "Ge", "Ge", "Ge", "Si", "Si", "Si", "Si", "Ge", "Ge", "Ge", "Ge", "Si", "Si", "Si", "Si", "Ge", "Ge", "Ge", "Ge", "Si", "Si", "Si", "Si", "Ge", "Ge", "Ge", "Ge", "Si", "Si", "Si", "Si", "Ge", "Ge", "Ge", "Ge", "Ge", "Ge", "Si", "Si", "Ge", "Si", "Ge", "Si", "Si", "Si", "Ge", "Ge", "Ge", "Si", "Ge", "Si", "Ni", "Ni", "Ni", "Ge", "Ge", "Si", "Si", "Si", "Ge", "Ni", "Si", "Si", "Ni", "Si", "Ni", "Ni", "Ni", "Ni", "Ni", "Ni", "Ni", "Ga", "Ni", "Ga", "Ga", "Ni", "Ga", "Ga", "Ga", "Ga", "Ga", "Ni", "Ga", "Ni", "Ni", "Ni", "Ni", "Ni", "Ni", "Ni", "Ni", "Ni", "Ni", "Ni", "Ni", "Ga", "Ga", "Ga", "Ga", "Ga", "Ga", "Ni", "Ni", "Ni", "Ga", "Ga", "Ga", "Ni", "Ni", "Ni", "Ni", "Ni", "Ni", "Ni", "Ni", "Ni", "Ni", "Ni", "Ni", "Ga", "Ga", "Ga", "Ga", "Ga", "Ga", "Ni", "Ni", "Ni", "Ga", "Ga", "Ga", "Ni", "Ni", "Ni", "Ni", "Ni", "Ni", "Ni", "Ni", "Ni"], "cartesian_positions_angstrom": [[5.881, 1.433, -16.39], [5.88, 5.154, -16.274], [5.88, 8.984, -16.247], [1.958, 10.621, -15.064], [5.878, 3.235, -14.916], [3.701, 8.878, -14.945], [5.881, 7.058, -14.932], [0.214, 8.874, -14.936], [1.96, 3.293, -14.856], [0.234, 5.183, -14.869], [3.685, 5.19, -14.86], [1.965, 6.989, -14.816], [0.389, 1.355, -14.727], [5.875, 10.887, -14.754], [3.527, 1.355, -14.726], [5.91, 8.943, -13.401], [7.738, 3.302, -13.326], [4.021, 3.307, -13.322], [5.876, 5.217, -13.297], [7.818, 7.1, -13.206], [1.952, 8.942, -13.199], [3.956, 7.149, -13.19], [1.951, 4.951, -13.009], [1.981, 0.348, -12.803], [1.959, 2.612, -12.522], [5.881, 2.356, -12.403], [5.862, 11.171, -12.33], [0.057, 9.962, -12.256], [3.875, 9.893, -12.255], [1.961, 7.042, -12.072], [5.891, 7.22, -11.995], [3.992, 5.064, -11.827], [7.759, 5.045, -11.82], [0.042, 1.545, -11.556], [3.88, 1.572, -11.533], [3.958, 10.938, -10.049], [1.97, 1.41, -10.018], [7.839, 10.944, -10.024], [5.897, 1.423, -9.962], [1.961, 6.914, -9.664], [5.885, 6.956, -9.61], [3.939, 5.595, -9.534], [7.826, 5.592, -9.531], [1.966, 2.679, -7.926], [5.886, 2.691, -7.891], [3.92, 9.799, -7.892], [0.01, 9.794, -7.879], [1.965, 8.417, -7.846], [5.883, 8.442, -7.798], [3.924, 4.042, -7.777], [0.01, 4.04, -7.774], [0.008, 0.02, -5.876], [0.005, 5.536, -5.885], [3.916, 0.018, -5.88], [3.92, 5.535, -5.885], [5.884, 6.944, -5.894], [5.884, 1.377, -5.883], [1.965, 6.952, -5.907], [1.965, 1.391, -5.894], [1.96, 2.772, -3.921], [1.96, 8.317, -3.921], [5.881, 2.772, -3.921], [5.881, 8.317, -3.921], [0.0, 9.703, -3.921], [0.0, 4.158, -3.921], [3.921, 9.703, -3.921], [3.921, 4.158, -3.921], [3.921, 5.545, -1.96], [3.921, 0.0, -1.96], [0.0, 5.545, -1.96], [0.0, 0.0, -1.96], [1.96, 1.386, -1.96], [1.96, 6.931, -1.96], [5.881, 1.386, -1.96], [5.881, 6.931, -1.96], [5.881, 8.317, 0.0], [5.881, 2.772, 0.0], [1.96, 8.317, 0.0], [1.96, 2.772, 0.0], [3.921, 4.158, 0.0], [3.921, 9.703, 0.0], [0.0, 4.158, 0.0], [0.0, 9.703, 0.0], [0.0, 0.0, 1.96], [0.0, 5.545, 1.96], [3.921, 0.0, 1.96], [3.921, 5.545, 1.96], [5.881, 6.931, 1.96], [5.881, 1.386, 1.96], [1.96, 6.931, 1.96], [1.96, 1.386, 1.96], [1.96, 2.772, 3.921], [1.96, 8.317, 3.921], [5.881, 2.772, 3.921], [5.881, 8.317, 3.921], [0.0, 9.703, 3.921], [0.0, 4.158, 3.921], [3.921, 9.703, 3.921], [3.921, 4.158, 3.921], [3.915, 5.539, 5.882], [3.921, -0.003, 5.9], [-0.006, 5.538, 5.884], [-0.002, 0.014, 5.875], [1.965, 1.365, 5.879], [1.957, 6.953, 5.909], [5.876, 1.37, 5.879], [5.878, 6.944, 5.889], [3.924, 4.042, 7.768], [7.814, 4.033, 7.767], [5.888, 8.431, 7.795], [1.967, 8.424, 7.842], [0.004, 9.798, 7.881], [1.946, 2.703, 7.872], [3.928, 9.793, 7.923], [5.858, 2.655, 7.899], [3.964, 5.584, 9.54], [0.021, 5.554, 9.556], [5.928, 6.927, 9.599], [1.984, 6.902, 9.643], [5.82, 1.415, 10.015], [7.787, 10.935, 10.033], [1.865, 1.801, 10.11], [3.972, 10.74, 10.186], [1.911, 10.861, 11.257], [3.784, 1.565, 11.518], [7.774, 1.604, 11.518], [4.032, 5.038, 11.834], [-0.031, 5.031, 11.862], [5.983, 7.221, 11.979], [2.013, 7.153, 12.025], [4.115, 9.166, 11.979], [7.753, 9.73, 12.173], [5.525, 11.07, 12.409], [5.842, 2.273, 12.504], [1.93, 2.754, 12.54], [2.0, 5.103, 13.052], [3.222, 11.141, 13.141], [2.05, 9.122, 13.126], [4.008, 7.173, 13.129], [0.068, 7.219, 13.172], [5.914, 5.265, 13.315], [4.02, 3.317, 13.344], [7.736, 3.287, 13.388], [5.973, 8.934, 13.496], [5.951, 10.946, 14.806], [2.041, 7.117, 14.819], [0.423, 1.488, 14.89], [0.29, 5.28, 14.884], [2.01, 3.389, 14.904], [3.739, 5.281, 14.882], [0.349, 9.009, 14.939], [3.779, 8.938, 14.967], [5.959, 7.094, 14.976], [5.894, 3.354, 14.983], [2.135, 10.812, 15.065], [3.722, 1.593, 15.108], [5.969, 9.038, 16.284], [5.939, 5.255, 16.364], [5.939, 1.524, 16.444], [3.97, 7.076, 16.53], [4.055, 10.787, 16.628], [3.96, 3.476, 16.547], [0.095, 7.102, 16.503], [0.048, 10.831, 16.502], [0.042, 3.406, 16.459], [2.012, 5.289, 16.646], [2.044, 8.913, 16.715], [1.992, 1.587, 16.772], [7.672, 5.262, 18.117], [7.668, 8.95, 18.124], [7.683, 1.581, 18.162], [4.238, 5.282, 18.16], [4.266, 8.921, 18.149], [4.213, 1.586, 18.17], [5.966, 7.122, 18.123], [5.985, 10.791, 18.181], [5.955, 3.415, 18.124], [2.032, 7.084, 18.168], [2.032, 10.784, 18.147], [2.007, 3.467, 18.144], [2.03, 5.268, 19.641], [2.035, 8.938, 19.596], [2.028, 1.587, 19.571], [0.082, 7.096, 19.766], [0.079, 10.795, 19.757], [0.07, 3.443, 19.753], [3.996, 7.098, 19.781], [4.007, 10.793, 19.736], [3.989, 3.441, 19.741], [5.969, 5.245, 19.896], [5.972, 8.948, 19.929], [5.957, 1.577, 19.913], [3.756, 5.232, 21.396], [3.745, 8.97, 21.376], [3.773, 1.588, 21.323], [0.317, 5.236, 21.4], [0.333, 8.965, 21.378], [0.3, 1.591, 21.33], [2.038, 7.126, 21.399], [2.043, 10.815, 21.306], [2.037, 3.412, 21.39], [5.962, 7.075, 21.332], [5.957, 10.807, 21.371], [5.952, 3.425, 21.377], [5.961, 5.267, 22.825], [5.954, 8.91, 22.75], [5.958, 1.576, 22.795], [4.012, 7.094, 22.962], [3.937, 10.87, 22.967], [3.996, 3.358, 23.057], [0.068, 7.094, 22.967], [0.14, 10.871, 22.964], [0.078, 3.359, 23.06]]}, "structure_relaxed_in_r2scan": {"lattice_angstrom": [[7.841, 0.0, 0.0], [0.0, 11.089, 0.0], [-3.842, 0.106, 39.457]], "species": ["Ni", "Ni", "Ni", "Ni", "Ga", "Ga", "Ga", "Ga", "Ni", "Ga", "Ga", "Ni", "Ga", "Ga", "Ga", "Ni", "Ni", "Ni", "Ni", "Ni", "Ni", "Ni", "Ni", "Ni", "Si", "Si", "Ni", "Ge", "Ge", "Si", "Si", "Ge", "Ge", "Ni", "Ni", "Si", "Ge", "Si", "Ge", "Ge", "Ge", "Si", "Si", "Si", "Si", "Ge", "Ge", "Si", "Si", "Ge", "Ge", "Si", "Si", "Si", "Si", "Ge", "Ge", "Ge", "Ge", "Si", "Si", "Si", "Si", "Ge", "Ge", "Ge", "Ge", "Si", "Si", "Si", "Si", "Ge", "Ge", "Ge", "Ge", "Si", "Si", "Si", "Si", "Ge", "Ge", "Ge", "Ge", "Si", "Si", "Si", "Si", "Ge", "Ge", "Ge", "Ge", "Si", "Si", "Si", "Si", "Ge", "Ge", "Ge", "Ge", "Si", "Si", "Si", "Si", "Ge", "Ge", "Ge", "Ge", "Ge", "Ge", "Si", "Si", "Ge", "Si", "Ge", "Si", "Si", "Si", "Ge", "Ge", "Ge", "Si", "Ge", "Si", "Ni", "Ni", "Ni", "Ge", "Ge", "Si", "Si", "Si", "Ge", "Ni", "Si", "Si", "Ni", "Si", "Ni", "Ni", "Ni", "Ni", "Ni", "Ni", "Ni", "Ga", "Ni", "Ga", "Ga", "Ni", "Ga", "Ga", "Ga", "Ga", "Ga", "Ni", "Ga", "Ni", "Ni", "Ni", "Ni", "Ni", "Ni", "Ni", "Ni", "Ni", "Ni", "Ni", "Ni", "Ga", "Ga", "Ga", "Ga", "Ga", "Ga", "Ni", "Ni", "Ni", "Ga", "Ga", "Ga", "Ni", "Ni", "Ni", "Ni", "Ni", "Ni", "Ni", "Ni", "Ni", "Ni", "Ni", "Ni", "Ga", "Ga", "Ga", "Ga", "Ga", "Ga", "Ni", "Ni", "Ni", "Ga", "Ga", "Ga", "Ni", "Ni", "Ni", "Ni", "Ni", "Ni", "Ni", "Ni", "Ni"], "cartesian_positions_angstrom": [[5.88, 1.45, -16.416], [5.882, 5.146, -16.273], [5.883, 8.947, -16.254], [1.96, 10.615, -15.053], [5.876, 3.218, -14.906], [3.71, 8.874, -14.952], [5.88, 7.04, -14.916], [0.208, 8.869, -14.943], [1.962, 3.306, -14.867], [0.252, 5.194, -14.863], [3.672, 5.2, -14.849], [1.968, 6.988, -14.812], [0.409, 1.343, -14.708], [5.876, 10.871, -14.806], [3.517, 1.343, -14.709], [5.915, 8.947, -13.403], [7.744, 3.299, -13.347], [4.013, 3.303, -13.335], [5.875, 5.204, -13.278], [7.817, 7.111, -13.196], [1.948, 8.92, -13.204], [3.965, 7.176, -13.172], [1.946, 4.917, -13.005], [1.989, 0.333, -12.737], [1.958, 2.595, -12.53], [5.881, 2.422, -12.387], [5.859, 11.229, -12.426], [0.047, 9.974, -12.27], [3.887, 9.894, -12.269], [1.966, 7.023, -12.075], [5.896, 7.2, -12.0], [3.969, 5.068, -11.831], [7.775, 5.04, -11.82], [0.029, 1.559, -11.528], [3.897, 1.581, -11.502], [3.922, 10.912, -10.055], [1.965, 1.428, -10.016], [7.863, 10.923, -10.029], [5.891, 1.443, -9.988], [1.961, 6.901, -9.664], [5.886, 6.946, -9.611], [3.942, 5.576, -9.526], [7.824, 5.57, -9.522], [1.965, 2.676, -7.907], [5.884, 2.672, -7.875], [3.918, 9.797, -7.881], [0.009, 9.793, -7.869], [1.964, 8.41, -7.849], [5.883, 8.443, -7.807], [3.927, 4.031, -7.77], [0.001, 4.029, -7.766], [0.009, 0.019, -5.87], [0.004, 5.536, -5.886], [3.916, 0.017, -5.874], [3.922, 5.534, -5.886], [5.883, 6.946, -5.9], [5.882, 1.367, -5.871], [1.964, 6.951, -5.909], [1.963, 1.385, -5.882], [1.96, 2.772, -3.921], [1.96, 8.317, -3.921], [5.881, 2.772, -3.921], [5.881, 8.317, -3.921], [0.0, 9.703, -3.921], [0.0, 4.158, -3.921], [3.921, 9.703, -3.921], [3.921, 4.158, -3.921], [3.921, 5.545, -1.96], [3.921, 0.0, -1.96], [0.0, 5.545, -1.96], [0.0, 0.0, -1.96], [1.96, 1.386, -1.96], [1.96, 6.931, -1.96], [5.881, 1.386, -1.96], [5.881, 6.931, -1.96], [5.881, 8.317, 0.0], [5.881, 2.772, 0.0], [1.96, 8.317, 0.0], [1.96, 2.772, 0.0], [3.921, 4.158, 0.0], [3.921, 9.703, 0.0], [0.0, 4.158, 0.0], [0.0, 9.703, 0.0], [0.0, 0.0, 1.96], [0.0, 5.545, 1.96], [3.921, 0.0, 1.96], [3.921, 5.545, 1.96], [5.881, 6.931, 1.96], [5.881, 1.386, 1.96], [1.96, 6.931, 1.96], [1.96, 1.386, 1.96], [1.96, 2.772, 3.921], [1.96, 8.317, 3.921], [5.881, 2.772, 3.921], [5.881, 8.317, 3.921], [0.0, 9.703, 3.921], [0.0, 4.158, 3.921], [3.921, 9.703, 3.921], [3.921, 4.158, 3.921], [3.914, 5.542, 5.882], [3.921, 0.006, 5.886], [-0.008, 5.541, 5.883], [0.002, 0.021, 5.859], [1.964, 1.367, 5.87], [1.954, 6.955, 5.908], [5.877, 1.369, 5.865], [5.876, 6.95, 5.899], [3.923, 4.043, 7.768], [7.814, 4.037, 7.766], [5.887, 8.452, 7.802], [1.97, 8.43, 7.832], [0.011, 9.813, 7.858], [1.944, 2.698, 7.864], [3.922, 9.814, 7.914], [5.86, 2.655, 7.877], [3.966, 5.586, 9.532], [0.018, 5.561, 9.544], [5.926, 6.946, 9.605], [1.983, 6.913, 9.637], [5.79, 1.448, 10.017], [7.705, 10.876, 10.035], [1.853, 1.81, 10.122], [3.974, 10.711, 10.198], [1.887, 10.854, 11.213], [3.791, 1.565, 11.502], [7.76, 1.569, 11.493], [4.018, 5.053, 11.835], [-0.014, 5.036, 11.853], [5.979, 7.193, 11.999], [2.011, 7.159, 12.029], [4.142, 9.186, 12.012], [7.742, 9.758, 12.163], [5.509, 11.099, 12.46], [5.852, 2.314, 12.491], [1.938, 2.796, 12.501], [2.001, 5.104, 13.048], [3.16, 11.147, 13.103], [2.035, 9.122, 13.116], [4.002, 7.189, 13.118], [0.068, 7.211, 13.174], [5.922, 5.227, 13.281], [4.021, 3.323, 13.352], [7.752, 3.282, 13.381], [5.989, 8.935, 13.486], [5.967, 10.908, 14.852], [2.042, 7.115, 14.839], [0.427, 1.488, 14.888], [0.307, 5.277, 14.884], [2.019, 3.389, 14.895], [3.728, 5.285, 14.885], [0.356, 8.987, 14.94], [3.768, 8.925, 14.973], [5.957, 7.065, 14.944], [5.903, 3.354, 14.974], [2.132, 10.812, 15.058], [3.73, 1.578, 15.092], [5.968, 8.983, 16.286], [5.942, 5.253, 16.375], [5.945, 1.532, 16.445], [3.983, 7.065, 16.556], [4.065, 10.772, 16.624], [3.967, 3.474, 16.547], [0.085, 7.088, 16.53], [0.048, 10.821, 16.494], [0.044, 3.41, 16.466], [2.01, 5.287, 16.663], [2.041, 8.906, 16.724], [1.995, 1.594, 16.768], [7.67, 5.254, 18.133], [7.662, 8.954, 18.127], [7.687, 1.566, 18.154], [4.248, 5.271, 18.173], [4.28, 8.922, 18.158], [4.22, 1.572, 18.162], [5.968, 7.117, 18.148], [5.99, 10.787, 18.182], [5.959, 3.408, 18.126], [2.033, 7.085, 18.176], [2.031, 10.787, 18.138], [2.013, 3.458, 18.147], [2.036, 5.26, 19.645], [2.039, 8.945, 19.594], [2.033, 1.58, 19.585], [0.09, 7.1, 19.772], [0.078, 10.799, 19.764], [0.073, 3.42, 19.754], [3.991, 7.099, 19.789], [4.008, 10.798, 19.736], [3.992, 3.416, 19.746], [5.971, 5.23, 19.904], [5.975, 8.963, 19.942], [5.959, 1.568, 19.915], [3.75, 5.221, 21.404], [3.74, 8.977, 21.386], [3.776, 1.574, 21.351], [0.328, 5.226, 21.403], [0.342, 8.968, 21.389], [0.299, 1.578, 21.354], [2.04, 7.123, 21.41], [2.043, 10.808, 21.312], [2.037, 3.408, 21.393], [5.964, 7.079, 21.322], [5.957, 10.806, 21.397], [5.954, 3.416, 21.394], [5.964, 5.274, 22.823], [5.958, 8.894, 22.774], [5.961, 1.578, 22.819], [4.02, 7.084, 22.961], [3.938, 10.863, 22.987], [3.988, 3.364, 23.085], [0.064, 7.081, 22.967], [0.138, 10.863, 22.981], [0.087, 3.366, 23.082]]}}], "notes_on_the_results": {"notes": ["in its cell the two crystals have mixed, so the interface isn't abrupt: the barrier there is that of the mixed layer found, and not of the contact's own crystal and face, and the interface energy includes the heat of that reaction, as far as this thin cell and short search let it go", "the search could add or remove atoms at the chemical potentials given, as if from a reservoir, and the interface energy includes what that gained; had the two crystals been their only source, with pure elements left over, the same cells would give 0.86 J/m², or less if those elements reacted in turn"]}, "run_times": ["structure search with the learned potential PET-MAD, 2 runs (207 to 213 atoms): 1,093 to 1,166 s each on 16 vCPUs (AMD EPYC).", "r²SCAN relaxation in our DFT code (213 atoms): 948 s on 16 vCPUs (AMD EPYC).", "r²SCAN single point in our DFT code (213 atoms): 710 s on 60 vCPUs (Intel Xeon)."]}